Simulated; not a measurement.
{"formula": "Ni12SnGe3", "space_group": "P4/mmm", "property": "magnetic ground state among collinear orders", "method": {"name": "r²SCAN", "program": "dft", "known_error": "On metals of V to Ni other than oxides and halides in our tests, it told rightly whether a magnet has a net moment or is an antiferromagnet in 82 of 96, made strong magnets' net moments 14% too large on average, and gave moments to 13 of 22 that have no magnetic order. Its competing phases and elements may have used any of our builds. Put on one zero, their energies agreed within 0.13 meV per atom in nine of ten, but about one magnetic run in fifty ended in another state."}, "notes": ["The moments are spins alone, and a site's is that within a sphere whose radius is about 0.4 of its atom's shortest bond.", "A label such as Ni2 counts that element's sites, in the structure's order.", "The values with spin–orbit coupling rest on a further run, with no atom moved and the spins started along c. All the others leave it out.", "Moments that are too large can reverse the polarisation's sign, as they do in iron.", "In our tests r²SCAN made most magnetic metals' net moments too large, a few by over half. A weak moment can be several times too large, and even a large one may not be real."], "caution": "Some of these results are doubtful; see the notes after them.", "structure": {"cell": {"a": 3.579, "c": 14.244}, "sites": [["Ni", "1a", 0, 0, 0], ["Ni", "1b", 0, 0, 0.5], ["Ni", "2g", 0, 0, 0.256], ["Ni", "4i", 0, 0.5, 0.1345], ["Ni", "4i", 0, 0.5, 0.3778], ["Sn", "1c", 0.5, 0.5, 0], ["Ge", "1d", 0.5, 0.5, 0.5], ["Ge", "2h", 0.5, 0.5, 0.2551]], "relaxed_in": "r²SCAN", "starting_structure": "a calculated one from the Alexandria database"}, "values": {"magnetic_order": "ferromagnetic", "kind_of_order_is_decided_in_this_method": false, "net_moment_μB_per_formula_unit": 0.56, "magnetisation_T": 0.036, "site_moments_μB": {"Ni2": 0.11, "Ni3": 0.08, "Ni4": 0.05, "Ni5": 0.06}, "spin_polarisation_at_fermi_level_percent": -45, "with_spin_orbit": {"net_spin_moment_μB_per_formula_unit": 0.41}, "without_it_on_the_same_k_points": {"net_spin_moment_μB_per_formula_unit": 0.44}, "list_of_orders": [{"order": "parallel spins", "energy_meV_per_magnetic_atom": 0}, {"order": "no moments", "energy_meV_per_magnetic_atom": 1.6}]}, "ground_state": {"method": "r²SCAN", "program": "dft", "energy_above_hull_meV_per_atom": 8}, "notes_on_the_results": {"notes": ["By their coarse meshes of k-points, the list's energies can be several meV off.", "The polarisation is averaged over about 0.1 eV, and is negative since it favours the minority spin.", "The magnetic order is undecided, since the lowest states are too close to rank with confidence. One of them has no moments, and the values are for another. DFT often gives a metal weak moments that the real one lacks, so this one's may not be real.", "This is the lowest state found from ten collinear starts. The list's distances and energies, per magnetic atom, are from rougher runs with fewer k-points, on the structure relaxed from parallel spins. With the full k-points, and relaxed only where that promised a gain, the best other state lies 1.9 meV per magnetic atom higher. The atoms that count as magnetic here are 1/4 of the Ni."]}}